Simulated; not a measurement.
{"formula": "K5Y2Si4O13F", "space_group": "P2_1/m", "property": "point defect", "of": {"defect": "Si vacancy", "site": ["Si", "2e", 0.5836, 0.25, 0.168]}, "method": {"name": "r²SCAN supercell at one k-point, searched from several starting structures in PBEsol, corrected for its size, and set against HSE06's band edges", "program": "VASP 6.6.1, with our DFT code for the band edges and the permittivity, and pydefect 0.10.1 for the correction"}, "notes": ["Each charge's spin was chosen at a k-point that splits degenerate levels, and in PBEsol unless another came close there, so a higher one may be the true one. Only the nearest neighbours are listed, so longer bonds may be left out.", "The remaining notes are on the crystal's structure and ground state.", "The gap in r²SCAN is typically 20 to 30% too narrow, by our tests."], "caution": "Some of these results are doubtful; see the notes after them.", "structure": {"cell": {"a": 7.145, "b": 5.779, "c": 17.972, "beta": 92.45}, "sites": [["K", "2e", 0.0246, 0.25, 0.2502], ["K", "2e", 0.2932, 0.25, 0.6838], ["K", "2e", 0.2984, 0.25, 0.4949], ["K", "2e", 0.6284, 0.25, 0.8049], ["K", "2e", 0.7687, 0.25, 0.0107], ["Y", "2e", 0.0944, 0.25, 0.8691], ["Y", "2e", 0.8303, 0.25, 0.6099], ["Si", "2e", 0.2129, 0.25, 0.0766], ["Si", "2e", 0.4615, 0.25, 0.3261], ["Si", "2e", 0.5836, 0.25, 0.168], ["Si", "2e", 0.8362, 0.25, 0.4166], ["O", "2e", 0.1806, 0.25, 0.9865], ["O", "2e", 0.431, 0.25, 0.2343], ["O", "2e", 0.446, 0.25, 0.0917], ["O", "2e", 0.6891, 0.25, 0.3413], ["O", "2e", 0.7195, 0.25, 0.4921], ["O", "4f", 0.0441, 0.5161, 0.5929], ["O", "4f", 0.1268, 0.0179, 0.1126], ["O", "4f", 0.2931, 0.5173, 0.8283], ["O", "4f", 0.3739, 0.0146, 0.3558], ["F", "2e", 0.9592, 0.25, 0.742]], "relaxed_in": "r²SCAN", "starting_structure": "a calculated one from the Materials Project"}, "values": {"stable_charges": null, "transition_levels": null, "formation_energy_with_fermi_level_at_valence_band_top_eV": null, "formation_energy_with_fermi_level_in_mid_gap_eV": null}, "ground_state": {"method": "r²SCAN", "program": "our DFT code", "energy_above_hull_meV_per_atom": 0, "magnetic_order": "none"}, "notes_on_the_results": {"notes": ["Charges from +2 to −4 were calculated, in a supercell of 100 atoms whose images lie 9.2 Å apart. There, at one mean-value k-point, away from Γ, VASP relaxed 58 defect structures with PBEsol, and then, with r²SCAN, the best at each charge that the defect held. A relaxation stops, often at its first step in the second functional, once it is predicted to gain under 4 meV more in the first or 8 meV in the second, and that gain is counted. One that runs out of steps may have up to 50 meV left. The size correction (after Kumagai and Oba) uses a static permittivity of 8.1 to 11.4 by axis. Of three sites it is on the one that is lowest at a charge of −4, by 0.58 and 1.36 eV in PBEsol. Its other charges were started only there, and on another site its levels may differ. Of the four sites that Si has, only three were calculated.", "The band edges are HSE06's, by our DFT code, 6.2 eV apart. Aligned by the mean electrostatic potential, HSE06's valence-band top lies 0.78 eV below r²SCAN's, and its conduction-band bottom 0.21 eV above r²SCAN's, whose gap is 5.18 eV with the supercell's settings. Unless it is said below, a deep level stays put while those edges move, so its depth changes by that edge's shift.", "The defect's levels aren't settled, since at a charge of +2, 0, −1, −2 and −3 a run didn't finish or didn't settle.", "The study goes on without counting those runs of the defect, so none of the numbers below is settled. As the Fermi level rises through the gap, the defect's charge goes from +2 to +1, then 0, then −1, then −2, then −3, then −4. (+2/+1) lies 0.55 eV above the valence-band top and 5.62 eV below the conduction-band bottom. (+1/0) lies 1.35 eV above the valence-band top and 4.83 eV below the conduction-band bottom. (0/−1) lies 1.88 eV above the valence-band top and 4.29 eV below the conduction-band bottom. (−1/−2) lies 2.94 eV above the valence-band top and 3.23 eV below the conduction-band bottom. (−2/−3) isn't settled: it comes out 2.96 eV above the valence-band top and 3.21 eV below the conduction-band bottom, but would move towards the trapped hole's level by as much as that one is too deep. The crossing (−2/−4) doesn't depend on that, and lies 3.75 eV above the valence-band top. (−3/−4) lies 4.54 eV above the valence-band top and 1.63 eV below the conduction-band bottom: its hole traps itself on a pair of O that were 3.24 Å apart. That comes from the closed shell's own orbital, counted from the band edge, which avoids the self-interaction that spreads such a carrier. This level moves with that edge, so HSE06's shift is no part of its depth.", "At a charge of −4, one K atom nearby moves 2.2 Å towards the site, and then has 8 O at 2.66 to 3.01 Å, while one other K atom moves 1.2 Å towards the site. At a charge of −2, one K atom nearby moves 1.1 Å towards the site, and then has 5 O at 2.61 to 3.09 Å, while one other K atom moves 1.1 Å towards the site, and two O have formed a bond of 1.47 Å. At a charge of −1, with one unpaired electron and 91% of the atoms' spin on two O, one K atom nearby moves 1.0 Å towards the site, and then has 5 O at 2.60 to 3.05 Å, while one other K atom moves 1.0 Å towards the site, and two O have formed a bond of 1.33 Å. At a charge of 0, with two unpaired electrons and 71% of the atoms' spin on two O, one O atom nearby moves 1.4 Å, into the empty site, and then has 1 O at 1.28 Å. At a charge of +1, with one unpaired electron and 92% of the atoms' spin on two O, one O atom nearby moves 1.0 Å, and then has 1 O at 1.49 Å and 1 Si at 1.75 Å, while 5 other O atoms move 0.5 to 0.9 Å, and 4 atoms have between them formed 2 O–O bonds of 1.32 to 1.49 Å. At a charge of −3 the defect has the trapped hole. It is shared by two O, which close from 3.24 to 2.76 Å and hold 36% of its orbital each.", "Formation energy, not settled: 4.39 eV with the Fermi level in mid-gap (3.97 eV at the valence-band top and −6.50 eV at the conduction-band bottom), under the conditions of growth that favour the defect most, with a chemical potential, counted from the element at 0 K, of −7.26 eV for Si, in equilibrium with O₂ gas at 1000 K and 1 bar, solid K₂YF₅ from the Materials Project, solid Y₂SiO₅ from the Materials Project and solid K₃YSi₂O₇ (structure by analogy). Under the conditions that favour it least, it costs 7.26 eV more. Where the energy is below zero, the defect would form until it had moved the Fermi level.", "At a charge of −1 the defect can capture an electron from the conduction-band bottom, which frees 3.23 eV. Its luminescence isn't settled, since its levels aren't, so these numbers are only for information. The atoms then move, by 3.5 amu^½ Å in mass-weighted distance, and give 1.63 eV to phonons, so the emission peaks at 1.60 eV. Of that relaxation, 0.30 eV is the correction for the cell's size, mostly for the ions' polarisation beyond it. The motion and its forces are only those within the cell. By the forces that set off that motion, the phonons' mean energy is 95 meV, and so the Huang–Rhys factor is 17. That makes the band 0.93 eV wide at half its height in the cold, and 0.95 eV at 300 K. The two states' parabolas cross 0.39 eV up, which is the classical barrier to capture without light. Any error in HSE06's gap passes into these energies.", "At a charge of +2, +1, 0, −1, −2 and −3 at least one starting structure didn't settle, or rearranged the whole cell, and is left out. At a charge of −2 or above, the vacancy's holes can bond the anions around it in many ways. So further starting structures brought those anions together, or moved one towards the empty site. The most promising new structures, if any, were also relaxed in r²SCAN, and count where it finds them clearly lower. A still lower one isn't ruled out."], "on_the_method": {"known_error": "This sort of defect wasn't checked systematically, but donors' levels deeper than 0.1 eV were 0.4 eV from measured ones on average, and anion vacancies' 0.6 eV; formation energies were 0.5 eV off for Schottky and Frenkel pairs, nearly all in halides, and a like calculation of neutral oxygen vacancies was 0.8 eV off."}}, "run_times": {"this_property": ["Our DFT code, r²SCAN single point (50 atoms, 12 k-points): 25 s on 4 vCPUs (AMD EPYC).", "Our DFT code, HSE06 single point (50 atoms, 8 k-points): 61 s on 32 vCPUs (AMD EPYC).", "Our DFT code, r²SCAN single point with band energies (50 atoms, 24 k-points, bands at 4 k-points): 12 s on 16 vCPUs (AMD EPYC).", "Our DFT code, r²SCAN DFPT Γ-point phonons, permittivity and Born charges with their ground state (50 atoms, 12 k-points, further k-points of its own for the field's response): 2.6 min on 16 vCPUs (AMD EPYC).", "pydefect, finite-size charge corrections, 52 runs: 2 to 6 s each on 4 vCPUs, summing to 2.9 min.", "Its runs, timed or not, include those on the perfect crystal, and any on an element, but not those behind its hull of competing phases."]}}